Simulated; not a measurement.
{"formula": "Sr2CaGa", "space_group": "P4/mmm", "property": "optical response and colour of a metal", "method": {"name": "r²SCAN", "program": "dft", "known_error": "In our tests on 21 metals, its reflectance near 633 nm missed the measured one by 4 percentage points in the median, but by 19 to 28 in copper, TiN and AuAl₂, and in an earlier test by 38 in VN."}, "notes": ["The spectrum is that of independent particles, without local fields or spin–orbit coupling. The free electrons' damping isn't calculated, but taken as 0.1 eV. The transitions between bands are smeared by 0.1 eV, and their lifetimes, which would smooth peaks and dips, are left out.", "A reflectance is a flat surface's at normal incidence, and the colour is that of its mirror reflection in daylight. They and ε are means over polarisations. The film is free-standing and has that mean ε, and the sunlight is AM1.5G. The sphere is far smaller than the wavelength, and a value for a range is a mean over photon energy.", "The lowest plasmon is taken as the first energy at which ε₁ rises through zero with an ε₂ under 2, or under 5 if that zero is sharp. The strongest peak of energy loss can lie far higher. Over 8 eV ε₁ often grazes zero, so the plasmon can be many eV wide, and another zero could have counted. Its energy hasn't been tested against measurement."], "structure": {"cell": {"a": 3.945, "c": 9.977}, "sites": [["Sr", "2g", 0, 0, 0.315], ["Ca", "1c", 0.5, 0.5, 0], ["Ga", "1d", 0.5, 0.5, 0.5]], "relaxed_in": "r²SCAN", "starting_structure": "a calculated one from the Alexandria database"}, "values": {"unscreened_plasma_energy_of_free_electrons_eV": 3.37, "least_unscreened_plasma_energy_over_polarisations_eV": 3.27, "polarisation_of_plasmon_and_onset": "none, as they are those of the mean ε", "lowest_plasmon_eV": 9.39, "interband_onset_eV": null, "reflectance_percent": {"450 nm": 49, "550 nm": 60, "633 nm": 73, "650 nm": 74}, "permittivity_at_633_nm": {"ε1": -8.4, "ε2": 5.2}, "interband_ε2": {"0.5 eV": 77, "0.75 eV": 64, "1 eV": 27, "1.25 eV": 15, "1.5 eV": 11, "2 eV": 4.7, "3 eV": 3.7, "5 eV": 2.8}, "plasmonic_quality_−ε1/ε2_at_633_nm": 1.6, "colour_CIELAB": {"L*": 83, "a*": 3, "b*": 13, "C*": 13}, "sunlight_absorbed_by_an_opaque_piece_percent": 31, "daylight_through_a_10_nm_film_percent": 59, "width_of_hyperbolic_range_eV": 0.0, "absorption_of_a_small_sphere_in_water_um2_per_um3": {"400 to 700 nm": 54, "700 to 1350 nm": 5.9}, "mean_interband_ε2_from_800_to_2500_nm": 36}, "ground_state": {"method": "r²SCAN", "program": "dft", "energy_above_hull_meV_per_atom": 66, "magnetic_order": "none"}, "notes_on_the_results": {"notes": ["The free electrons' plasma energy is 3.37 eV (3.3 across c and 3.6 along c). The mean ε₁ first rises through zero at 4.99 eV, but with an ε₂ of 2.8 that is too damped to count as a plasmon. With such a loss a zero counts only if its width is under a fifth of its energy, and this one's width is 4.79 eV. The lowest zero that is sharp, or has little loss, is the plasmon at 9.39 eV.", "Up to 8 eV, the mean ε₂ of the transitions between bands has local peaks of 77 at 0.5 eV and 3.4 at 5.8 eV. It is already over 1 at 0.3 eV, the lowest energy that is looked at, so no onset is given. A clear window, in which it stays under 1 just above the plasmon, is looked for only where the plasmon lies under 5 eV.", "At 633 nm, depending on the polarisation, it reflects 74% across c and 69% along c, a contrast of 5 points.", "Between 0.5 and 5 eV, a small sphere of it in water absorbs with its most prominent peak at 3.56 eV, where its cross-section for each volume is 88 μm² per μm³ and ε is −2.0 + 2.3i for the polarisation that absorbs most. The sphere's plasmon needs ε₁ near −3.5 and a small ε₂.", "From 4.30 eV to 5.77 eV, ε₁ is negative for one polarisation and positive for another. But to count as hyperbolic it has to be larger in size than ε₂ in both, and no such range is 0.05 eV wide. Within that stretch it comes nearest at 5.44 eV, where ε is −1.0 + 3.1i across c and 1.1 + 3.3i along c."]}, "run_times": {"this_property": ["r²SCAN single point with independent-particle optics (4 atoms, 384 k-points, 192-point k-mesh for the optics, 80 bands, k·p interpolation between the k-points): 31 s on 4 vCPUs (AMD EPYC)."]}}